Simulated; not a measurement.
{"title": "Later ligand exchange, on amorphous SiO₂ with 4.1 OH per nm²: first SiHCl₃ binds at O–H and loses Cl as HCl; and in this step the grafted group loses Cl as HCl to another O–H", "sort": "later ligand exchange", "process": "Steps of this sort occur in a precursor's half-cycle of atomic layer deposition. These molecules and this surface are one of many combinations that were calculated for comparison, and need not be a working process.", "equation": "O–H* + O–SiHCl₂* → (O)₂SiHCl* + HCl", "notation": "A star marks what is bound to the surface. The atoms before a grafted atom count the surface's hydrogens that its ligands have taken, and it may be bonded to more.", "surface": "amorphous SiO₂ with 4.1 OH per nm², carrying the product of O–H* + SiHCl₃ → O–SiHCl₂* + HCl. Its Si atom is bonded to one O of the face's own", "molecules": ["SiHCl₃, trichlorosilane (TCS)", "HCl, hydrogen chloride"], "series": [{"series": "on several surfaces: first SiHCl₃ binds at X–H and loses Cl as HCl; and in this step the grafted group loses Cl as HCl to another X–H", "what_changes": "the surface", "here": "amorphous SiO₂ with 4.1 OH per nm²"}, {"series": "on amorphous SiO₂ with 4.1 OH per nm²: first SiHL₃ binds at O–H and loses L as HL; and in this step the grafted group loses L as HL to another O–H", "what_changes": "the ligand L", "here": "Cl"}, {"series": "on amorphous SiO₂ with 4.1 OH per nm²: first a precursor of Si binds at O–H and loses Cl as HCl; and in this step the grafted group loses Cl as HCl to another O–H", "what_changes": "the rest of the precursor", "here": "SiHCl₃"}, {"series": "on amorphous SiO₂ with 4.1 OH per nm²: SiHCl₃ loses one Cl after another, the first as it arrives from the gas", "what_changes": "the number of ligands already lost", "here": 1}], "method": {"slab": "The slab was cut from a glass that the learned potential PET-MAD-S 1.6 quenched from the melt, and that r²SCAN+rVV10 relaxed to zero stress. Its lower part is held, and the cut bonds there are capped with H or OH. That potential chose which silanols to condense, and annealed the top, and r²SCAN+rVV10 then chose among several forms. This is one patch of 1.5 nm² of one glass, whose sites differ from each other and from other patches'. It has strained small rings, and hollows about 5 Å deep. The first exchange was kept to silanols with another Si's within 3.2 Å, so that a second is in reach. For this record DFT relaxed all but the 34 held atoms of the slab's 104 (Si₃₀H₁₂O₆₀Cl₂), in a periodic cell of 12.05 by 12.04 Å at 91° (1.45 nm²) that is 25 Å high.", "dft": "Plane-wave PAW DFT in our DFT code, with a cutoff of 540 eV (around which the plane waves fade out), the Γ point alone, Gaussian smearing of 0.01 eV and a dipole correction. Each gas is one molecule in a box, at the same cutoff. Structures were converged on r²SCAN+rVV10's own forces, to 0.03 eV/Å unless a doubt says otherwise, by our optimiser, in which a learned potential only chooses the next point. Each energy is then a single point with a search for lower electronic states, magnetic ones included. The values in HSE06-D3(BJ), rev-vdW-DF2, RPBE and ωB97M-V are such single points on r²SCAN+rVV10's structures, and not those methods' own minima or saddles. RPBE has no dispersion term, so can put a state that dispersion binds, as it does a large adsorbed molecule, far too high.", "search": "Paths were searched with the potential PET-MAD (PET-MAD-S 1.6, learned from r²SCAN without spin), with D3(BJ) added. From 10 choices of reacting atoms it relaxed 210 poses with the bonds half made, tried to climb from 32 of them to saddles, and drove the bonds from 20 other starts, and found 49 paths, repeats included. The choices were of these sorts: at an OH bonded to one Si, with that group's own hydrogen; at an OH bonded to one Si, whose proton is passed on by an OH bonded to one Si. A second learned potential made 178 further searches for saddles. The path that is given began as the second potential's proposal. 10 of the lowest paths were then tried in DFT. The record gives one that runs downhill from the gas if there is one, and otherwise the lowest, preferring those without side reactions. Each saddle has a negative curvature in DFT, and was followed down on both sides. A lower path, or another reaction altogether, may exist.", "clusters": "A value “on a cluster” is the slab's in ωB97M-V, plus the named method's less ωB97M-V's on H10Cl2O3Si3, which is cut from each structure around the reacting atoms, with H on its 7 cut bonds. A gas is its own cluster. Those runs are our DFT code's, all-electron and scalar-relativistic, with the functionals in x2c-TZVPPall with added diffuse functions, and with no counterpoise correction. CCSD(T) is on restricted Hartree–Fock orbitals, with a frozen core and frozen natural orbitals, in x2c-TZVPPall, and MP2 adds the step to x2c-QZVPPall with diffuse functions, without extrapolating. Whatever the cluster leaves out, such as most of a molecule's binding by dispersion, stays the hybrid's. As a test of the cut, the change from r²SCAN+rVV10 to ωB97M-V in the barrier differs by 0.01 eV between cluster and slab, or 1% of that value.", "zero_point_terms": "They are harmonic, from the vibrations of 11 atoms at and around the reacting bonds, with all the others held. Each is for r²SCAN+rVV10's own states, and needn't suit a method whose value is between others.", "warnings": "The optimiser's points go through the program's interface for dynamics, which can warn of a trajectory's energy whenever the search jumps to an unrelated structure. A real change of electronic state at a given structure shows against its single point, and is then listed as a doubt."}, "known_errors": ["This sort of step missed our check against measurements. Against 4 measured apparent activation energies, of silanes with silica's OH and of water with Al–CH₃, with zero-point terms added, r²SCAN+rVV10 was off by 0.27 eV on average (31% of their mean size), and too low in 2. On the same structures the error was 0.26 eV (30%) in HSE06-D3(BJ), 0.28 eV (33%) in rev-vdW-DF2, 0.48 eV (56%) in RPBE. Of 5 differences over 0.3 eV between those cases, r²SCAN+rVV10 had the right sign in 3, and was off by 0.45 eV (55%) on average. One reference was measured in supercritical CO₂, and one is our slope through two measured rates. No barrier of a metal precursor, or on a nitride, was checked. As a rough test of energies, one molecule's ligand exchanges in r²SCAN+rVV10 released this share of a whole cycle's measured heat, which includes the film's condensation: 72% for Al₂O₃.", "In 97 random steps of this kind, searched with one potential, a second search with twice the tries found a path more than 0.1 eV lower, or one with no barrier, in 16, where barriers averaged 0.9 eV. Three slower ones hadn't ended, and neither search can find a mechanism that wasn't among its routes.", "On our structures, mostly of non-metals, VASP's single points repeated 133 of r²SCAN+rVV10's barriers to 0.008 eV on average (1% of their mean size), and 159 reaction energies to 0.012 eV (1%). A finer k-mesh moved such values by under 0.01 eV on average (under 1%), and by 0.17 eV at most.", "Energies are electronic ones, extrapolated to no smearing, with no zero-point, thermal or entropy terms and no spin–orbit coupling. They hold for this slab and coverage, and the slab's size wasn't varied for this case."], "reacting_bonds": {"site_and_mechanism": "at an OH bonded to one Si, whose proton is passed on by an OH bonded to one Si", "bonds_to_form": ["H99–Cl103", "Si101–O96", "H97–O98"], "bonds_to_break": ["O98–H99", "Si101–Cl103", "O96–H97"]}, "outcome": "Two saddles were found on the path.", "values": [{"quantity": "barrier", "definition": "The energy of saddle 1 less that of the surface before the step. It's the path's largest rise from a minimum to a later saddle. The path itself starts 0.05 eV above the latter, and no barrier between those two was calculated. In CCSD(T) on a cluster, RPBE and ωB97M-V, another of the path's saddles or minima gives a larger value, which is the one given.", "eV": {"r²SCAN+rVV10": 1.07, "CCSD(T) on a cluster": 1.22, "HSE06-D3(BJ)": 1.13, "rev-vdW-DF2": 1.03, "RPBE": 1.18, "ωB97M-V": 1.16}, "agreement": "The slab's 4 methods with dispersion span 0.13 eV, or 12% of r²SCAN+rVV10's value.", "zero_point_term_to_add_eV": {"r²SCAN+rVV10": -0.01}}, {"quantity": "reverse barrier", "definition": "The energy of saddle 1 less that of the path's end. It's the largest such rise on the way back from the path's end. In CCSD(T) on a cluster, RPBE and ωB97M-V, another of the path's saddles or minima gives a larger value, which is the one given.", "eV": {"r²SCAN+rVV10": 1.13, "CCSD(T) on a cluster": 1.33, "HSE06-D3(BJ)": 1.12, "rev-vdW-DF2": 1.05, "RPBE": 1.08, "ωB97M-V": 1.23}, "agreement": "The slab's 4 methods with dispersion span 0.18 eV, or 16% of r²SCAN+rVV10's value.", "zero_point_term_to_add_eV": {"r²SCAN+rVV10": 0.05}}, {"quantity": "reaction energy", "definition": "The energy of the products apart less that of the surface before the step. It's negative where the step releases energy. The surface after was relaxed from this path's end, and may not be in its lowest form.", "eV": {"r²SCAN+rVV10": 0.32, "CCSD(T) on a cluster": 0.21, "HSE06-D3(BJ)": 0.38, "rev-vdW-DF2": 0.32, "RPBE": 0.14, "ωB97M-V": 0.26}, "agreement": "The slab's 4 methods with dispersion agree on the sign, and span 0.12 eV, or 38% of r²SCAN+rVV10's value. RPBE, without dispersion, has the same sign as r²SCAN+rVV10.", "zero_point_term_to_add_eV": {"r²SCAN+rVV10": -0.12}}, {"quantity": "reaction energy before anything leaves", "definition": "The energy of the path's end less that of the surface before the step.", "eV": {"r²SCAN+rVV10": -0.06, "CCSD(T) on a cluster": -0.11, "HSE06-D3(BJ)": 0.01, "rev-vdW-DF2": -0.02, "RPBE": 0.1, "ωB97M-V": -0.07}, "agreement": "The slab's 4 methods with dispersion lie on both sides of zero, and span 0.08 eV. RPBE, without dispersion, has the opposite sign to r²SCAN+rVV10.", "zero_point_term_to_add_eV": {"r²SCAN+rVV10": -0.06}}, {"quantity": "desorption energy of what leaves", "definition": "The energy of the products apart less that of the path's end. It includes the surface's relaxation afterwards, and no barrier to it was searched for.", "eV": {"r²SCAN+rVV10": 0.38, "CCSD(T) on a cluster": 0.32, "HSE06-D3(BJ)": 0.37, "rev-vdW-DF2": 0.34, "RPBE": 0.05, "ωB97M-V": 0.34}, "agreement": "The slab's 4 methods with dispersion agree on the sign, and span 0.04 eV, or 11% of r²SCAN+rVV10's value. RPBE, without dispersion, has the same sign as r²SCAN+rVV10.", "zero_point_term_to_add_eV": {"r²SCAN+rVV10": -0.07}}], "rate_constants": {"about": "log₁₀ of rates in s⁻¹ over one saddle at one site, by harmonic transition-state theory. Each takes its method's energies, and r²SCAN+rVV10's quantum vibrations of the atoms that the zero-point terms cover, with those under 50 cm⁻¹ raised to that. The spread is that of the methods with dispersion. It isn't the whole error, since tunnelling, other paths, anharmonic motion and the other atoms' entropy are left out. None is given where a barrier is too low for the theory, or from a molecule that the method binds by under 3kT. They haven't been checked against measurements, and aren't rates of growth or etching.", "tables": [{"of": "From the surface before the step over saddle 1. In CCSD(T) on a cluster, RPBE and ωB97M-V another saddle or minimum gives a larger rise, so there the step is probably slower.", "rates": [{"celsius": 100, "log10_per_second": {"r²SCAN+rVV10": -2.6, "CCSD(T) on a cluster": -4.0, "HSE06-D3(BJ)": -3.4, "rev-vdW-DF2": -2.0, "RPBE": -3.4, "ωB97M-V": -2.9}, "spread_in_decades": 2.0}, {"celsius": 200, "log10_per_second": {"r²SCAN+rVV10": 0.4, "CCSD(T) on a cluster": -0.7, "HSE06-D3(BJ)": -0.3, "rev-vdW-DF2": 0.8, "RPBE": -0.3, "ωB97M-V": 0.1}, "spread_in_decades": 1.5}, {"celsius": 300, "log10_per_second": {"r²SCAN+rVV10": 2.3, "CCSD(T) on a cluster": 1.4, "HSE06-D3(BJ)": 1.8, "rev-vdW-DF2": 2.7, "RPBE": 1.8, "ωB97M-V": 2.1}, "spread_in_decades": 1.3}, {"celsius": 400, "log10_per_second": {"r²SCAN+rVV10": 3.7, "CCSD(T) on a cluster": 2.9, "HSE06-D3(BJ)": 3.2, "rev-vdW-DF2": 4.0, "RPBE": 3.2, "ωB97M-V": 3.5}, "spread_in_decades": 1.1}]}, {"of": "Backwards from the path's end over saddle 1. The molecule can desorb instead, so this doesn't rank gases by how readily they react. In CCSD(T) on a cluster, RPBE and ωB97M-V another saddle or minimum gives a larger rise, so there the step is probably slower.", "rates": [{"celsius": 100, "log10_per_second": {"r²SCAN+rVV10": -4.2, "CCSD(T) on a cluster": -6.3, "HSE06-D3(BJ)": -4.1, "rev-vdW-DF2": -3.1, "RPBE": null, "ωB97M-V": -4.7}, "spread_in_decades": 3.2}, {"celsius": 200, "log10_per_second": {"r²SCAN+rVV10": -0.9, "CCSD(T) on a cluster": -2.5, "HSE06-D3(BJ)": -0.8, "rev-vdW-DF2": 0.0, "RPBE": null, "ωB97M-V": -1.3}, "spread_in_decades": 2.5}, {"celsius": 300, "log10_per_second": {"r²SCAN+rVV10": 1.3, "CCSD(T) on a cluster": -0.1, "HSE06-D3(BJ)": 1.3, "rev-vdW-DF2": 2.0, "RPBE": null, "ωB97M-V": 0.9}, "spread_in_decades": 2.1}, {"celsius": 400, "log10_per_second": {"r²SCAN+rVV10": 2.8, "CCSD(T) on a cluster": 1.6, "HSE06-D3(BJ)": 2.8, "rev-vdW-DF2": 3.4, "RPBE": null, "ωB97M-V": 2.5}, "spread_in_decades": 1.8}]}]}, "notes": ["A separate search over sites and conformers found no product of this equation alone that lies more than 0.05 eV below this path's."], "states": {"about": "All of these are r²SCAN+rVV10's, unless a key names another method. An atom's number is its place in the cell, and a bonded neighbour is any atom within about 1.3 times the sum of the covalent radii, which at a saddle can be a mere contact. Energies count from the surface before the step, with any arriving gas far away. An imaginary wavenumber is from DFT's curvature along a direction that the optimiser's model gave, so its size is a lower limit. Stiff vibrations are the harmonic ones above 1300 cm⁻¹, of the atoms around the reacting bonds alone. A slab's gap and edges are those of the whole thin slab at its k-points, surface states and underside included, so they aren't the material's own. Where a molecule has no bound empty level, its LUMO is a state of its box. The dipole is the whole cell's, and is positive where its positive end is on top.", "in_order": [{"state": "the surface before the step", "is": "a minimum", "energy_eV": 0.0, "lengths_Å": {"H99–Cl103": 6.0, "Si101–O96": 4.06, "H97–O98": 2.9, "O98–H99": 0.97, "Si101–Cl103": 2.02, "O96–H97": 0.96}, "stiff_vibrations_per_cm": [2318, 3523, 3765], "bonded_neighbours_Å": {"O96": "H97 0.96, Si72 1.63", "H97": "O96 0.96", "O98": "H99 0.97, Si74 1.60", "H99": "O98 0.97", "Si101": "H102 1.46, O100 1.62, Cl103 2.02, Cl104 2.05", "Cl103": "Si101 2.02"}, "bader_charges_e": {"O96": -1.44, "H97": 0.62, "O98": -1.49, "H99": 0.66, "Si101": 3.06, "Cl103": -0.77}, "gap_eV": {"r²SCAN+rVV10": 6.3, "HSE06-D3(BJ)": 7.44}, "band_edges_from_the_vacuum_eV": {"r²SCAN+rVV10": {"highest_filled": -8.12, "lowest_empty": -1.83}, "HSE06-D3(BJ)": {"highest_filled": -9.05, "lowest_empty": -1.6}}, "dipole_e_Å": -0.43}, {"state": "the path's start", "is": "a minimum", "energy_eV": 0.05, "lengths_Å": {"H99–Cl103": 2.88, "Si101–O96": 3.3, "H97–O98": 1.7, "O98–H99": 0.96, "Si101–Cl103": 2.06, "O96–H97": 0.97}}, {"state": "saddle 1", "is": "a saddle", "energy_eV": 1.07, "lengths_Å": {"H99–Cl103": 2.12, "Si101–O96": 2.04, "H97–O98": 1.61, "O98–H99": 0.97, "Si101–Cl103": 2.2, "O96–H97": 1.0}, "angles_deg": {"O98–H99–Cl103": 135, "Si101–Cl103–H99": 104, "Cl103–Si101–O96": 84, "H97–O96–Si101": 113, "H99–O98–H97": 95, "O96–H97–O98": 164}, "imaginary_wavenumber_per_cm": 99, "stiff_vibrations_per_cm": [1327, 2205, 2991, 3556], "bonded_neighbours_Å": {"O96": "H97 1.00, Si72 1.68, Si101 2.04", "H97": "O96 1.00", "O98": "H99 0.97, Si74 1.62", "H99": "O98 0.97", "Si101": "H102 1.48, O100 1.67, O96 2.04, Cl104 2.05, Cl103 2.20", "Cl103": "Si101 2.20"}, "bader_charges_e": {"O96": -1.54, "H97": 0.67, "O98": -1.46, "H99": 0.64, "Si101": 3.05, "Cl103": -0.75}, "gap_eV": {"r²SCAN+rVV10": 5.44, "HSE06-D3(BJ)": 6.32}, "dipole_e_Å": -0.89}, {"state": "intermediate 1", "is": "a minimum", "energy_eV": 0.99, "lengths_Å": {"H99–Cl103": 2.03, "Si101–O96": 1.84, "H97–O98": 1.48, "O98–H99": 0.99, "Si101–Cl103": 2.29, "O96–H97": 1.04}}, {"state": "saddle 2", "is": "a saddle", "energy_eV": 1.02, "lengths_Å": {"H99–Cl103": 1.85, "Si101–O96": 1.78, "H97–O98": 1.24, "O98–H99": 1.03, "Si101–Cl103": 2.4, "O96–H97": 1.17}, "angles_deg": {"O98–H99–Cl103": 147, "Si101–Cl103–H99": 89, "Cl103–Si101–O96": 88, "H97–O96–Si101": 110, "H99–O98–H97": 96, "O96–H97–O98": 166}, "imaginary_wavenumber_per_cm": 382, "stiff_vibrations_per_cm": [1619, 2236, 2674], "bonded_neighbours_Å": {"O96": "H97 1.17, Si72 1.68, Si101 1.78", "H97": "O96 1.17, O98 1.24", "O98": "H99 1.03, H97 1.24, Si74 1.64", "H99": "O98 1.03", "Si101": "H102 1.47, O100 1.69, O96 1.78, Cl104 2.06, Cl103 2.40", "Cl103": "Si101 2.40"}, "bader_charges_e": {"O96": -1.6, "H97": 0.66, "O98": -1.45, "H99": 0.64, "Si101": 3.07, "Cl103": -0.71}, "gap_eV": {"r²SCAN+rVV10": 5.08, "HSE06-D3(BJ)": 5.93}, "dipole_e_Å": -1.1}, {"state": "the path's end", "is": "a minimum", "energy_eV": -0.06, "lengths_Å": {"H99–Cl103": 1.3, "Si101–O96": 1.65, "H97–O98": 0.97, "O98–H99": 1.89, "Si101–Cl103": 4.04, "O96–H97": 1.89}, "stiff_vibrations_per_cm": [2370, 2636, 3665], "bonded_neighbours_Å": {"O96": "Si72 1.64, Si101 1.65", "H97": "O98 0.97", "O98": "H97 0.97, Si74 1.62", "H99": "Cl103 1.30", "Si101": "H102 1.46, O100 1.62, O96 1.65, Cl104 2.02", "Cl103": "H99 1.30"}, "bader_charges_e": {"O96": -1.68, "H97": 0.64, "O98": -1.46, "H99": 0.37, "Si101": 3.15, "Cl103": -0.38}, "gap_eV": {"r²SCAN+rVV10": 6.31, "HSE06-D3(BJ)": 7.23}, "dipole_e_Å": -0.78}, {"state": "the surface after the step", "is": "a minimum", "lengths_Å": {"Si101–O96": 1.64, "H97–O98": 0.96, "O96–H97": 1.96}, "stiff_vibrations_per_cm": [2344, 3772], "bonded_neighbours_Å": {"O96": "Si72 1.63, Si101 1.64", "H97": "O98 0.96", "O98": "H97 0.96, Si74 1.61", "Si101": "H102 1.46, O100 1.62, O96 1.64, Cl104 2.02"}, "bader_charges_e": {"O96": -1.68, "H97": 0.64, "O98": -1.46, "Si101": 3.16}, "gap_eV": {"r²SCAN+rVV10": 6.47, "HSE06-D3(BJ)": 7.59}, "band_edges_from_the_vacuum_eV": {"r²SCAN+rVV10": {"highest_filled": -8.55, "lowest_empty": -2.08}, "HSE06-D3(BJ)": {"highest_filled": -9.46, "lowest_empty": -1.87}}, "dipole_e_Å": -0.66}, {"state": "the leaving gas", "is": "a molecule of HCl", "lengths_Å": {"H99–Cl103": 1.28}, "stiff_vibrations_per_cm": [2971], "bonded_neighbours_Å": {"H99": "Cl103 1.28", "Cl103": "H99 1.28"}, "bader_charges_e": {"H99": 0.29, "Cl103": -0.29}, "homo_lumo_gap_eV": {"r²SCAN+rVV10": 7.78, "HSE06-D3(BJ)": 8.29}}]}, "structures": {"about": "Positions in Å of the reacting groups and the atoms that hold them, with the vacuum along +z. The slab is periodic in its plane, so two bonded atoms may be printed a cell apart. The minima and saddles are r²SCAN+rVV10's.", "the path's start": "Si72 8.25 6.38 14.73; Si74 7.41 1.81 14.84; O96 8.47 5.04 15.58; H97 7.81 4.36 15.75; O98 7.23 2.80 16.12; H99 7.62 2.53 16.96; O100 11.39 5.35 15.86; Si101 11.20 5.03 17.43; H102 12.50 4.96 18.10; Cl103 10.34 3.17 17.66; Cl104 10.03 6.40 18.35", "saddle 1": "Si72 8.29 6.54 14.74; Si74 7.37 1.92 14.79; O96 8.57 5.22 15.72; H97 7.90 4.48 15.79; O98 7.18 3.04 15.94; H99 7.45 2.91 16.87; O100 11.05 5.36 15.75; Si101 10.09 5.04 17.08; H102 11.05 4.05 17.61; Cl103 8.55 4.03 18.29; Cl104 10.02 6.84 18.04", "saddle 2": "Si72 8.28 6.46 14.72; Si74 7.38 1.92 14.77; O96 8.53 5.08 15.65; H97 7.79 4.17 15.68; O98 7.21 3.10 15.90; H99 7.46 3.05 16.90; O100 11.06 5.29 15.68; Si101 9.88 4.80 16.78; H102 10.36 3.41 16.81; Cl103 8.29 3.89 18.32; Cl104 10.13 6.35 18.11", "the path's end": "Si72 8.27 6.45 14.70; Si74 7.37 1.82 14.83; O96 8.53 5.08 15.55; H97 7.36 3.68 16.04; O98 7.29 2.73 16.18; H99 8.24 1.88 17.57; O100 11.14 5.42 15.82; Si101 9.86 4.59 16.39; H102 10.08 3.16 16.19; Cl103 9.01 1.15 18.32; Cl104 9.57 4.98 18.35"}, "run_times": ["search for the lowest product with the learned potential PET-MAD and D3(BJ), 2 runs (104 to 106 atoms): 769 to 924 s each on 16 vCPUs (AMD EPYC).", "first guesses at the step's saddles with the learned potential PET-MAD and D3(BJ), 2 runs (104 to 106 atoms): 590 to 1,361 s each on 16 vCPUs (AMD EPYC).", "relaxations with a learned potential, and not DFT, 2 runs (102 to 104 atoms): 9 to 50 s each on one shared H100.", "checks of the proposed structures with the learned potential PET-MAD and D3(BJ), 3 runs (104 to 106 atoms): 42 to 87 s each on 8 vCPUs (AMD EPYC, Intel Xeon).", "r²SCAN+rVV10 relaxation in our DFT code, with the learned potential PET-MAD choosing the steps, 11 runs (101 to 104 atoms): 42 to 118 s each on 16 vCPUs (AMD EPYC, Intel Xeon).", "r²SCAN+rVV10 single point in our DFT code, with a search for lower electronic states, 16 runs (101 to 104 atoms): 40 to 98 s each on 16 vCPUs (AMD EPYC).", "r²SCAN+rVV10 relaxation of a molecule in our DFT code, with the learned potential PET-MAD choosing the steps, 2 runs (2 to 5 atoms): 19 to 20 s each on 8 vCPUs (AMD EPYC).", "r²SCAN+rVV10 single point of a molecule in our DFT code, with a search for lower electronic states, 2 runs (2 to 5 atoms): 19 to 30 s each on 8 vCPUs (AMD EPYC).", "search for the step's paths with the learned potential PET-MAD and D3(BJ) (104 atoms): 3,325 s on 16 vCPUs (Intel Xeon).", "searches for saddles and their ends with a learned potential, and not DFT, 3 runs (104 atoms): 21 to 89 s each on one shared H100.", "turning groups about their bonds, with no energies: 2 s on 4 vCPUs (AMD EPYC).", "r²SCAN+rVV10 search for saddles and their ends in our DFT code, with the learned potential PET-MAD choosing the steps (104 atoms): 2,013 s on 16 vCPUs (AMD EPYC).", "rev-vdW-DF2 single point of a molecule in our DFT code, with a search for lower electronic states (2 atoms): 28 s on 8 vCPUs (Intel Xeon).", "RPBE single point of a molecule in our DFT code, with a search for lower electronic states (2 atoms): 11 s on 8 vCPUs (AMD EPYC).", "HSE06-D3(BJ) single point of a molecule in our DFT code, with a search for lower electronic states (2 atoms): 17 s on 8 vCPUs (AMD EPYC).", "ωB97M-V single point of a molecule in our DFT code, with a search for lower electronic states (2 atoms): 76 s on 8 vCPUs (Intel Xeon).", "rev-vdW-DF2 single point in our DFT code, with a search for lower electronic states (104 atoms): 30 s on 16 vCPUs (AMD EPYC).", "RPBE single point in our DFT code, with a search for lower electronic states (104 atoms): 25 s on 16 vCPUs (AMD EPYC).", "HSE06-D3(BJ) single point in our DFT code, with a search for lower electronic states (104 atoms): 17 s on one H200.", "ωB97M-V single point in our DFT code, with a search for lower electronic states (104 atoms): 24 s on one H200.", "rev-vdW-DF2 single points on 4 structures in our DFT code, with a search for lower electronic states (104 atoms): 126 s on 16 vCPUs (AMD EPYC).", "RPBE single points on 4 structures in our DFT code, with a search for lower electronic states (104 atoms): 107 s on 16 vCPUs (AMD EPYC).", "HSE06-D3(BJ) single points on 4 structures in our DFT code, with a search for lower electronic states (104 atoms): 51 s on one H200.", "ωB97M-V single points on 4 structures in our DFT code, with a search for lower electronic states (104 atoms): 91 s on one H200.", "r²SCAN+rVV10 force constants by finite differences in our DFT code, 5 runs (102 to 104 atoms): 400 to 864 s each on 16 vCPUs (AMD EPYC, Intel Xeon).", "r²SCAN+rVV10 force constants by finite differences in our DFT code (2 atoms): 62 s on 8 vCPUs (Intel Xeon).", "single points of a molecule or a capped cluster in HSE06-D3(BJ), ωB97M-V, r²SCAN+rVV10, in a triple-zeta basis, in our DFT code, 6 runs (2 to 18 atoms): 9 to 29 s each on 8 vCPUs (AMD EPYC, Intel Xeon).", "CCSD(T) of a molecule or a capped cluster in a triple-zeta basis, with MP2 in a quadruple-zeta one, in our DFT code, 5 runs (16 to 18 atoms): 62 to 95 s each on 16 vCPUs (AMD EPYC).", "CCSD(T) of a molecule or a capped cluster in a triple-zeta basis, with MP2 in a quadruple-zeta one, in our DFT code (2 atoms): 8 s on 8 vCPUs (Intel Xeon)."]}